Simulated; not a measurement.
{"formula": "SrLaMg2Ru", "space_group": "P4/mmm", "property": "Mössbauer parameters", "of": {"nucleus": "99Ru"}, "method": {"name": "r²SCAN", "program": "dft", "known_error": "In our tests its isomer shifts missed 11 measured ones by 0.06 mm/s on average, of a range of 1.9."}, "notes": ["The parameters are for atoms at rest. Velocities are for the γ ray of 89.4 keV. The coupling is eQVzz, for the excited level's tabulated quadrupole moment Q of +231 mb (Stone, IAEA, INDC(NDS)-0833, 2021).", "The isomer shift is against Ru metal, from the density at the nucleus by a straight line that is fitted to the measured shifts of 11 sites. Four of those are complex ions, which we calculated in salts of our own choice. We haven't compared this nucleus's calculated couplings with measured ones."], "structure": {"cell": {"a": 5.388, "c": 5.075}, "sites": [["Sr", "1a", 0, 0, 0], ["La", "1c", 0.5, 0.5, 0], ["Mg", "2e", 0, 0.5, 0.5], ["Ru", "1d", 0.5, 0.5, 0.5]], "relaxed_in": "r²SCAN", "starting_structure": "a calculated one from the Alexandria database"}, "values": {"sites": {"Ru": {"isomer_shift_mm_per_s": -0.26, "quadrupole_coupling_mm_per_s": 1.22, "Vzz_1e21_V_per_m2": 15.8, "asymmetry": 0, "Vzz_axis": "along c (towards a neighbouring La)"}}}, "ground_state": {"method": "r²SCAN", "program": "dft", "energy_above_hull_meV_per_atom": 68, "magnetic_order": "none"}, "notes_on_the_results": {"notes": ["By Löwdin's projections, Ru's d orbitals hold 7.86 electrons, and dxy + dx²−y² − (dxz + dyz)/2 − dz² is +0.30, with z along the axis of Vzz. These counts move charge from anions to cations, so they compare only between sites with like neighbours, and to about 0.03 electron. A positive imbalance makes Vzz more positive, but uneven p orbitals, which aren't counted, often outweigh it."]}, "run_times": {"this_property": ["r²SCAN single point with electric field gradients, 2 runs (5 atoms): 33 s (1,296 k-points) and 64 s (2,662 k-points) on 4 vCPUs (Intel Xeon).", "r²SCAN single point (5 atoms, 588 k-points): 19 s on 4 vCPUs (Intel Xeon).", "Together these used 7.7 vCPU-minutes."]}}